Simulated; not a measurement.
{"series": "The resistivity of foreign atoms on the Ti site of TiAl", "what_changes": "the foreign element", "about": "These values are gathered from the members' own records, and the series may have further members that aren't given here. A pair of members is compared in the methods that have both. The methods disagree on it if two put it in opposite orders, each by more than any stated margin, and it's otherwise too close to tell if one is within that margin. Signs are counted likewise. A percentage is null where the mean size is within the margin. Agreement between methods doesn't show that they're right.", "quantities": [{"quantity": "the added resistivity in the dilute limit, in µΩ·cm per at.%, as a mean over directions", "methods_and_checks": ["The cold residual resistivity of a lone relaxed defect, by plane-wave PAW DFT, with no spin–orbit coupling. This method passed its lab check on elemental metals. The main method differed from the measured residual resistivities of 67 solutes and vacancies, in 12 elemental metals, by 30% on average, where our limit for passing is 35%. The 6 vacancies were off by a factor of 1.6 on average (5 too high), and the 12 solutes in cobalt by a factor of 1.6 on average (11 too low). The worst was a magnetic solute, too low by a factor of 4.9 in r²SCAN, but within a quarter in three other functionals. The main method differed from 6 less certain values, among them Ru's only two, by a factor of 2.3 on average. We found no measurement for Rh, Ir or a compound."], "members": [{"member": "H bound to a vacancy on the Ti site"}, {"member": "C beside a vacancy on the Ti site"}, {"member": "N bound to a vacancy on the Ti site"}, {"member": "O bound to a vacancy on the Ti site"}, {"member": "F bound to a vacancy on the Ti site"}, {"member": "Mg"}, {"member": "Si"}, {"member": "Cl"}, {"member": "Co"}, {"member": "Ni"}, {"member": "Cu"}, {"member": "Ru"}, {"member": "W"}]}]}